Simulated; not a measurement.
{"formula": "Ba3Ag2As4", "space_group": "C2/m", "property": "orbital make-up of the electronic states", "method": {"name": "r²SCAN+rVV10, with Löwdin's projections of the states", "program": "our DFT code", "known_error": "In our tests on 61 crystals, our DFT code and VASP agreed within 0.05 eV on a centre and 1 point on a share nine times in ten, but another choice of orbitals often changes a share by 10 to 60% of itself, and typically moves a centre by 0.1 eV, or by 0.3 for an early metal's d and 0.7 for a metal's p."}, "notes": ["Our DFT code projects the states on free atoms' orbitals, made orthogonal by Löwdin's method, and our own script averages over energy, so counts and shares are approximate.", "A shell's centre is the mean energy of the middle 80% of its filled states, over all its element's atoms, and its marks are the means around their 10% and 90% points. Its count includes its share of the bonds, so a formally empty shell has one too.", "Energies are from the Fermi level, and states are counted down to −12 eV, or −17 for Ba 5p, As 4s and As 4p. A shell may have gaps between its marks, so its centre is a mean and needn't be a level. Weight in a distant band can pull a mark far out, and the centre too.", "Densities of states are of both spins, and are converged to about 5%, except beside narrow peaks and in dips. Those at the Fermi level are averaged over about 0.1 eV, so beside a steep edge they take in its tail.", "The rest of the states lies in shells that aren't named, such as most elements' outer s, or in no orbital, as between the atoms. Most metals' empty p shells aren't projected on, so their neighbours' counts and shares take in part of that weight.", "The empty d shell of Ba is projected on for the shares, and not for the counts.", "The d shell of Ba is wide enough to take in part of the neighbours' states, so its weight at the Fermi level can be too high.", "These states are calculated without spin–orbit coupling, which would split Ba 5p."], "values": {"filled_shells": {"Ba 5p": {"electrons_per_atom": 6.0, "centre_eV": -13.57, "lower_mark_eV": -13.9, "upper_mark_eV": -12.9}, "Ag 4d": {"electrons_per_atom": 9.8, "centre_eV": -5.07, "lower_mark_eV": -5.5, "upper_mark_eV": -4.1}, "As 4s": {"electrons_per_atom": 1.8, "centre_eV": -10.52, "lower_mark_eV": -12.9, "upper_mark_eV": -6.5}, "As 4p": {"electrons_per_atom": 4.3, "centre_eV": -2.38, "lower_mark_eV": -6.0, "upper_mark_eV": -0.7}}, "states_at_the_fermi_level_per_eV_per_atom": 0.096, "mean_states_per_eV_per_atom_in_ranges_from_the_fermi_level": {"−1.5 to 0 eV": 0.58, "−0.3 to 0 eV": 0.13, "0 to 0.3 eV": 0.23, "0 to 1.5 eV": 0.22}, "shares_at_the_fermi_level_percent": {"As 4p": 65, "Ba 5d": 17, "Ag 4d": 6, "As 4s": 5, "the rest": 7}, "states_at_the_fermi_level_per_eV_per_atom_of_its_element": {"Ba 5d": 0.049, "Ag 4d": 0.024, "As 4s": 0.011, "As 4p": 0.14}}, "structure": {"cell": {"a": 12.205, "b": 4.538, "c": 9.281, "beta": 102.54}, "sites": [["Ba", "2a", 0, 0, 0], ["Ba", "4i", 0.357, 0, 0.3414], ["Ag", "4i", 0.3663, 0, 0.7265], ["As", "4i", 0.0805, 0, 0.3684], ["As", "4i", 0.2852, 0, 0.963]], "relaxed_in": "r²SCAN+rVV10", "starting_structure": "a calculated one from the Alexandria database"}, "ground_state": {"method": "r²SCAN+rVV10", "program": "our DFT code", "energy_above_hull_meV_per_atom": 51, "magnetic_order": "none"}, "notes_on_the_results": {"notes": ["Within 1.5 eV of the Fermi level the density of states, per eV and atom and averaged over about 0.1 eV, is highest (1.11) at −0.95 eV. It stays above half of that from −1.43 to −0.78 eV. Within 1.5 eV of the Fermi level it is lowest (0.065) at −0.05 eV."]}, "run_times": {"this_property": ["Our DFT code, r²SCAN+rVV10 single point with density of states, 2 runs (9 atoms, 324 k-points, 2,048-point k-mesh for the density of states): 69 to 70 s each on 16 vCPUs (AMD EPYC).", "Of these, the runs added for the analysis of the shells (methods run: r²SCAN+rVV10) used 18 vCPU-minutes.", "Of these, the runs added for the analysis of the Fermi level (methods run: r²SCAN+rVV10) used 19 vCPU-minutes.", "A calculation may also rest on runs that weren't added for it."]}}